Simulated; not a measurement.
{"formula": "Y2MgN", "space_group": "P6_3/mmc", "property": "magnetic moments under pressure", "method": {"name": "r²SCAN, from cells of slightly less and more volume with the shape and atoms relaxed, at 0 K", "program": "dft", "known_error": "In our tests of r²SCAN on three strongly magnetic metals, the net moment's fall with pressure was within 12% of the measured one in two of them, but three times too small in YFe₂, and in 29 crystals whose d ln m/d ln V was 1 or more, another meta-GGA found no magnetic order in half, and typically differed by a factor of two in the rest."}, "caution": "The crystal's structure or ground state is in some doubt; see the notes after the results.", "structure": {"cell": {"a": 3.478, "c": 16.866}, "sites": [["Y", "4f", "1/3", "2/3", 0.5788], ["Mg", "2c", "1/3", "2/3", 0.25], ["N", "2a", 0, 0, 0]], "relaxed_in": "r²SCAN", "starting_structure": "a calculated one from the Alexandria database"}, "values": {"log_moment_slope_with_log_volume": 0.26, "hydrostatic_bulk_modulus_GPa": 64.3}, "ground_state": {"method": "r²SCAN", "program": "dft", "energy_above_hull_meV_per_atom": 112, "magnetic_order": "antiferromagnetic"}, "notes_on_the_results": {"notes": ["With 2% less and more volume (steps of 0.02 in ln V), and the shape and atoms relaxed, in the same magnetic order, the pressure changes by +1.34 and −1.23 GPa, which is a bulk modulus of 64.3 GPa. Each 1% of volume changes a by 0.29% and c by 0.42%.", "The integral of the spin density's size, which is 0.34 μB per atom, changes by −0.44% when squeezed and by +0.61% when stretched, so d ln m/d ln V is 0.26.", "The remaining notes are on the crystal's structure and ground state.", "Only some starts reach its moments, and DFT often gives such a metal moments that the real one lacks, so this one's may not be real."]}, "run_times": {"this_property": ["r²SCAN relaxation in a fixed cell, 5 runs (8 atoms, 588 k-points, spin-polarised): from 14 s (1 step) to 27 s (3 steps) on 16 vCPUs (AMD EPYC), summing to 1.7 min."]}}